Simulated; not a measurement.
{"formula": "Tl2In3Br5", "space_group": "C2/m", "property": "refractive index and optical absorption", "method": {"name": "r²SCAN+rVV10 by independent particles, moved to HSE06's gap, without excitons, local fields, phonons or spin–orbit coupling", "program": "dft", "known_error": "In our tests on 54 crystals with direct gaps over 1.2 eV, it missed the refractive index measured below the gap by 3% on average, while Abbe numbers were about a quarter too high, and absorption near the edge was often only half the measured."}, "notes": ["The onsets share the error of HSE06's gap. In our tests on 150 semiconductors to which it gave 1 to 4 eV, HSE06 missed the measured gap by 0.3 eV on average, and was up to about 1 eV too narrow in ionic ones.", "In our tests on five halides of Tl or Pb, HSE06's gap with the coupling was 0.4 to 1.0 eV narrower than the measured one.", "Coordinates of k are in the reciprocal axes of the conventional cell.", "The remaining notes are on the crystal's structure and ground state.", "Without spin–orbit coupling, the gap in r²SCAN+rVV10 of a halide of Tl or Pb is typically about 10% too narrow."], "caution": "Some of these results are doubtful; see the notes after them.", "structure": {"cell": {"a": 15.385, "b": 4.651, "c": 11.385, "beta": 119.46}, "sites": [["Tl", "4i", 0.2011, 1, 0.8009], ["In", "2a", 0, 1, 0], ["In", "4i", 0.3998, 1, 0.598], ["Br", "2c", 0, 1, 0.5], ["Br", "4i", 0.1985, 1, 0.3004], ["Br", "4i", 0.4019, 1, 0.1016]], "relaxed_in": "r²SCAN+rVV10", "starting_structure": "a calculated one from the Alexandria database"}, "values": {"refractive_index_at_long_wavelengths": 2.36, "electronic_permittivity": 5.58, "refractive_index_at_589_nm": 2.68, "refractive_index_at_589_nm_by_polarisation": {"along b": 2.67, "at 14° from c": 2.68, "at 44° from a": 2.68}, "birefringence_at_long_wavelengths": 0.004, "birefringence_at_589_nm": 0.011, "abbe_number": null, "onset_of_direct_absorption_at_1_per_μm_eV": 1.97, "onset_above_band_gap_eV": 0.04, "onset_of_direct_absorption_at_10_per_μm_eV": 2.93, "direct_absorption_at_589_nm_per_μm": 2.9, "efficiency_of_an_ideal_solar_cell_0.5_μm_thick_by_direct_absorption_percent": 22.5}, "ground_state": {"method": "r²SCAN+rVV10", "program": "dft", "energy_above_hull_meV_per_atom": 60, "magnetic_order": "none"}, "notes_on_the_results": {"notes": ["Every transition is moved up by 0.41 eV, which makes the least direct gap 1.94 eV, as in HSE06. That is also its band gap, to within 0.02 eV.", "The transition across r²SCAN+rVV10's least direct gap, at the zone-boundary point k = (0.5, 0.5, −0.5), is allowed: its Kane energy 2|p|²/m is 1.51 eV, as a mean over polarisations.", "The polarisations' onsets lie close together: their spread, from where one reaches 1 per μm to where all do, is 0.02 eV.", "Up to 9 eV, the mean ε₂, smoothed by 0.1 eV, has peaks of 9.9 at 5.3 eV, 4.7 at 6.9 eV and 3.8 at 8.3 eV.", "Light of 589 nm lies above the direct gap, so the index there is the real part of a complex one, which we haven't tested and which can change fast with the wavelength. The mean index rises by 0.1014 from 656 to 486 nm, for an Abbe number of 16.5, which doesn't count, since the crystal absorbs at or near those wavelengths.", "Sunlight (AM1.5G) offers 16.1 mA/cm² above the band gap of 1.93 eV, of which a film 500 nm thick on a mirror, with no reflection at its front, absorbs 15.0. With only the radiative loss of a perfect absorber with that gap, a film's efficiency would be 22.5%.", "Spin–orbit coupling, which is left out, narrows the least direct gap by 0.10 eV, and may move the onsets by as much.", "The remaining notes are on the crystal's structure and ground state.", "The crystal's relaxation began in space group P-1 with 10 atoms in the primitive cell, and ended within 0.03 Å of the higher symmetry of space group C2/m."]}, "run_times": {"this_property": ["HSE06 single point with band energies (10 atoms, 30 k-points, bands at 3 k-points): 23 s on 16 vCPUs (Intel Xeon).", "r²SCAN+rVV10 single point with independent-particle optics (10 atoms, 60 k-points, 30-point k-mesh for the optics, 111 bands, k·p interpolation between the k-points): 36 s on 16 vCPUs (Intel Xeon).", "r²SCAN+rVV10 single point with independent-particle optics (10 atoms, 60 k-points, 1 k-point for the optics, 21 empty bands): 21 s on 16 vCPUs (Intel Xeon).", "Together these used 21 vCPU-minutes."]}}